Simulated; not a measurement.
{"formula": "CaYInCl6", "space_group": "P-31c", "property": "band gap", "method": {"name": "HSE06, without phonons or spin–orbit coupling, but for the values that name the coupling", "program": "dft"}, "structure": {"cell": {"a": 7.043, "c": 12.914}, "sites": [["Ca", "2c", "1/3", "2/3", 0.25], ["Y", "2d", "2/3", "1/3", 0.25], ["In", "2b", 0, 0, 0], ["Cl", "12i", 0.0091, 0.3783, 0.6331]], "relaxed_in": "r²SCAN+rVV10", "starting_structure": "a calculated one from the Alexandria database"}, "values": {"band_gap_eV": 4.42, "gap_type": "indirect", "valence_top_at": "Γ", "conduction_bottom_at": "M", "least_direct_gap_eV": 4.63, "least_direct_gap_at": "Γ", "band_gap_with_spin_orbit_eV": 4.41}, "ground_state": {"method": "r²SCAN+rVV10", "program": "dft", "energy_above_hull_meV_per_atom": 33, "band_gap_eV": 3.74, "magnetic_order": "none"}, "notes_on_the_results": {"notes": ["The gap with spin–orbit coupling is HSE06's, less the 0.01 eV that the coupling takes from the gap in r²SCAN on this structure."], "on_the_method": {"known_error": "In our tests on ten ionic halides to which it gave 4 to 6 eV, HSE06 was 1.1 to 2.6 eV narrower than the measured band gap."}}, "run_times": {"this_property": ["HSE06 single point with band energies (18 atoms, 12 k-points, bands at 4 k-points): 33 s on 16 vCPUs (Intel Xeon).", "r²SCAN single point, 2 runs (18 atoms): 14 s (32 k-points) and 18 s (75 k-points) on 4 vCPUs (Intel Xeon).", "r²SCAN single point with band energies (18 atoms, 32 k-points, bands at 25 k-points): 12 s on 16 vCPUs (Intel Xeon).", "r²SCAN single point with band energies (18 atoms, 32 k-points, bands at 9 k-points): 19 s on 4 vCPUs (Intel Xeon).", "r²SCAN+SOC single point with band energies (18 atoms, 32 k-points, with a search for the band edges over many further k-points): 20 s on 16 vCPUs (Intel Xeon).", "Together these used 21 vCPU-minutes.", "Of these, the runs added for a study of the band edges with spin–orbit coupling (methods run: r²SCAN, r²SCAN+SOC) used 12 vCPU-minutes.", "A calculation may also rest on runs that weren't added for it."]}}